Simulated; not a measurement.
{"material": "GaN with Be on 2.08% of the cation sites and O on 2.08% of the anion sites, stress-free", "series": ["Wurtzites with 1 Be on cation sites and 1 O on anion sites, in a cell of 48 formula units, stress-free: the host changes", "GaN with 1 X on cation sites and 1 O on anion sites, in a cell of 48 formula units, stress-free: the element X changes", "GaN with n Be on cation sites and n O on anion sites, in a cell of 48 formula units, stress-free: the number n changes"], "method": "Plane-wave PAW DFT in our DFT code, with static nuclei, in a neutral periodic cell of 48 formula units, Ga47BeN47O. Structures were searched with the learned potential PET-MAD, which also proposed the steps, and relaxed on r²SCAN+rVV10's forces at the k-point (¼, ¼, ¼). Values in r²SCAN, PBEsol and LDA are each relaxed again in that functional, on its own lattice, and HSE06's are single points on the r²SCAN+rVV10 structures. Energies, gaps and charges are taken on four k-points that include Γ, after a search for lower electronic states, which also tries spin in the main method, and in the others if the gap is narrow. A gap is between the last filled and the first empty level there, a defect's included. The smooth cutoff is centred at 570 eV, or 510 eV in HSE06. The cell's size and c/a are free, and it keeps its hexagonal shape. The cations are in one fixed quasi-random arrangement. Coordinations are Hoppe's effective ones, with their weighted bond lengths. The dopants' and vacancies' sites aren't searched again in the reversed state, so it can differ in energy. Uniform reversal is a climbing elastic band on which the columns of atoms along c are held in step. The atoms are otherwise free. A barrier is its top over the starting state. That top wasn't tested for a second unstable direction, so a lower way may lie beside it. The polarisation is half the charge that a reversal moves along c, by Berry phases. Those phases, and the images' and the reversed state's energies, are at (¼, ¼, ¼). The steepest slope is the field along c at which the band's own path would run downhill throughout. Nothing is relaxed in a field, so it only estimates the intrinsic coercive field. Real films switch by nuclei and moving walls, at lower fields. The free path holds no atoms, and its barrier depends on the cell's size. It was searched with PET-MAD, on which its way between the saddles rests. The other methods have only the saddle that is highest in the main one.", "known_errors": ["The checks against measurements give mean differences, for r²SCAN+rVV10 unless another method is named. Our marks were set beforehand. A value's is in brackets, and changes between compositions or stresses have to be within 50% of their size, with 80% going the right way.", "The polarisation, against the remanent one of AlScN, AlBN, AlYN, AlGdN, GaScN and ZnMgO films: 7% off on 15 values (mark 10%); the changes are 37% off; 6 of 6 go the right way. This met our marks.", "The steepest slope of a uniform reversal's energy against its polarisation, in stress-free cells, against alloy films' coercive fields: 4.0 times as large on 9 values (mark 50%). This missed our marks. In clamped AlScN it's 6 times. Films switch by nuclei and moving walls.", "That slope's relative changes, against those of coercive fields: the changes are 39% off; 12 of 14 go the right way. This met our marks.", "Barriers have no measured values. Other dopants weren't checked, nor the effects of vacancies.", "VASP's r²SCAN+rVV10 differs by 1% on 6 barriers (of 228 meV per formula unit on average).", "In undoped crystals, on 24 barriers (of 409 meV per formula unit on average), the differences from the RPA are 3% for r²SCAN+rVV10, 4% for r²SCAN, 8% for PBEsol, 4% for LDA and 2% for HSE06.", "The free path is searched twice, the second time harder, and the lower sound one is kept. ", "Our DFT code warns that the Berry phases' mesh is coarse, but 2×2×4 k-points changed 7 polarisations by 0.2% at most.", "Another quasi-random arrangement of the dopants changed 12 uniform barriers by 4% on average, and 19 meV per formula unit at most."], "starting_state": {"r²SCAN+rVV10": {"a_A": 3.172, "c_A": 5.161, "c_over_a": 1.627, "mean_u": 0.3764, "least_and_most_buckling_of_a_column_A": [0.62, 0.75], "volume_per_cation_site_A3": 22.48, "by_element": {"Ga": {"coordination": 4.0, "bond_A": 1.942, "bader_charge_e": 1.67}, "Be": {"coordination": 3.1, "bond_A": 1.737, "bader_charge_e": 1.74}, "N": {"coordination": 4.0, "bond_A": 1.937, "bader_charge_e": -1.68}, "O": {"coordination": 3.5, "bond_A": 1.981, "bader_charge_e": -1.37}}}, "gap_eV": {"r²SCAN+rVV10": 2.39, "HSE06": 3.29}}, "uniform_reversal": {"by the layered hexagonal structure": {"motion": "Each buckled layer flattens, and buckles the other way.", "barrier_meV_per_formula_unit": {"r²SCAN+rVV10": 477.4, "r²SCAN": 482.1, "PBEsol": 455.2, "LDA": 473.6, "HSE06": 477.4}, "polarisation_uC_per_cm2": {"r²SCAN+rVV10": 133.8, "r²SCAN": 133.1, "PBEsol": 133.4, "LDA": 136.2}, "steepest_slope_as_a_field_there_and_back_MV_per_cm": {"r²SCAN+rVV10": [39.0, 39.2], "r²SCAN": [37.4, 37.2], "PBEsol": [37.4, 37.1], "LDA": [39.5, 39.4]}, "reversed_state's_energy_meV_per_formula_unit": {"r²SCAN+rVV10": 0.0, "r²SCAN": 0.0, "PBEsol": 0.0, "LDA": 0.0}, "r²SCAN+rVV10": {"anions'_mean_travel_against_the_cations_A": 1.275, "effective_charge_of_an_anion_over_that_travel_e": -2.94, "images": {"charge_switched_uC_per_cm2": [0.0, 6.2, 16.7, 34.4, 61.4, 95.7, 133.8, 171.9, 206.3, 233.6, 251.6, 261.6, 267.6], "energy_meV_per_formula_unit": [0.0, 20.9, 78.2, 171.0, 302.5, 427.4, 478.1, 427.3, 301.9, 168.8, 74.8, 19.8, 0.0], "largest_force_left_eV_per_A": 0.07}}, "top": {"r²SCAN+rVV10": {"a_A": 3.289, "c_A": 4.726, "c_over_a": 1.437, "mean_u": 0.5, "least_and_most_buckling_of_a_column_A": [0.0, 0.0], "volume_per_cation_site_A3": 22.14, "by_element": {"Ga": {"coordination": 3.5, "bond_A": 1.93, "bader_charge_e": 1.71}, "Be": {"coordination": 3.0, "bond_A": 1.712, "bader_charge_e": 1.75}, "N": {"coordination": 3.4, "bond_A": 1.924, "bader_charge_e": -1.71}, "O": {"coordination": 2.5, "bond_A": 1.825, "bader_charge_e": -1.47}}}, "gap_eV": {"r²SCAN+rVV10": 1.91, "HSE06": 2.74}}}}, "lowest_free_path_found": {"search": "PET-MAD relaxed 10 paths, towards 1 reversed state. The one that was kept, by its r²SCAN+rVV10 top, began as the route by the layered hexagonal structure, taken by single columns. It has 22 high summits in PET-MAD, of which r²SCAN+rVV10 refined 1.", "barrier_meV_per_formula_unit": {"r²SCAN+rVV10": 119.3, "r²SCAN": 113.4, "PBEsol": 111.6, "LDA": 119.4, "HSE06": 110.1}, "r²SCAN+rVV10": {"barrier_eV_per_cell": 5.73, "barrier_over_the_lowest_uniform_one": 0.25, "columns_at_the_top": {"under a fifth of the way": 10, "on their way": 1, "over four fifths of the way": 13}}, "top": {"r²SCAN+rVV10": {"a_A": 3.185, "c_A": 5.241, "c_over_a": 1.645, "mean_u": 0.517, "least_and_most_buckling_of_a_column_A": [-0.77, 0.68], "volume_per_cation_site_A3": 23.03, "by_element": {"Ga": {"coordination": 3.9, "bond_A": 1.938, "bader_charge_e": 1.67}, "Be": {"coordination": 3.4, "bond_A": 1.773, "bader_charge_e": 1.74}, "N": {"coordination": 3.9, "bond_A": 1.933, "bader_charge_e": -1.68}, "O": {"coordination": 3.9, "bond_A": 2.007, "bader_charge_e": -1.39}}}, "gap_eV": {"r²SCAN+rVV10": 2.24, "HSE06": 3.12}}}, "changes": {"from": "GaN, stress-free", "the barrier to uniform reversal by the layered hexagonal structure, in meV per formula unit": {"r²SCAN+rVV10": -12.8, "r²SCAN": -13.3, "PBEsol": -12.9, "LDA": -13.4, "HSE06": -12.3, "methods_agree_on_the_sign": "yes"}, "the barrier on the lowest free path found, in meV per formula unit": {"r²SCAN+rVV10": -6.9, "r²SCAN": -6.6, "PBEsol": -6.9, "LDA": -7.2, "HSE06": -6.3, "methods_agree_on_the_sign": "yes"}, "the polarisation that reverses by the layered hexagonal structure, in μC/cm²": {"r²SCAN+rVV10": -0.4, "r²SCAN": -0.4, "PBEsol": -0.3, "LDA": -0.4, "methods_agree_on_the_sign": "too close to tell"}}, "r²SCAN+rVV10_structure_at_the_top_by_the_layered_hexagonal_structure": {"cell_A": [[9.867, 0.0, 0.0], [0.0, 11.393, 0.0], [0.0, 0.0, 9.452]], "fractional_positions": {"Ga": "0.9963 0.0007 0.9691; 0.1676 0.2492 0.9691; 0.0003 0.1667 0.2256; 0.1668 0.4159 0.2195; 0.0036 0.0004 0.4691; 0.1711 0.2465 0.4691; 0.0003 0.1666 0.7126; 0.1667 0.4159 0.7187; 0.9999 0.4999 0.9691; 0.1658 0.7473 0.9691; 0.9999 0.6672 0.2245; 0.1677 0.9175 0.2031; 0.0012 0.4993 0.4691; 0.1698 0.7538 0.4691; 0.9999 0.6672 0.7137; 0.1677 0.9175 0.7352; 0.3374 0.0019 0.9692; 0.4988 0.2496 0.9691; 0.3326 0.1631 0.2253; 0.4992 0.4155 0.2206; 0.4958 0.2452 0.4691; 0.3326 0.1631 0.7129; 0.4992 0.4155 0.7176; 0.3330 0.5001 0.9691; 0.5000 0.7512 0.9691; 0.3336 0.6670 0.2245; 0.4964 0.9179 0.2258; 0.3334 0.4993 0.4691; 0.4986 0.7548 0.4691; 0.3336 0.6670 0.7137; 0.4964 0.9179 0.7125; 0.6661 0.9994 0.9690; 0.8332 0.2489 0.9691; 0.6660 0.1664 0.2219; 0.8331 0.4167 0.2192; 0.6602 0.9996 0.4692; 0.8324 0.2507 0.4691; 0.6660 0.1664 0.7163; 0.8331 0.4167 0.7190; 0.6663 0.4996 0.9691; 0.8333 0.7508 0.9690; 0.6656 0.6667 0.2187; 0.8324 0.9164 0.2275; 0.6647 0.4998 0.4691; 0.8315 0.7486 0.4692; 0.6655 0.6666 0.7196; 0.8324 0.9164 0.7107", "Be": "0.3346 0.0006 0.4691", "N": "0.0023 0.9984 0.2358; 0.1671 0.2493 0.2226; 0.9998 0.1680 0.4691; 0.1680 0.4150 0.4692; 0.0023 0.9983 0.7025; 0.1671 0.2493 0.7156; 0.0007 0.1648 0.9691; 0.1656 0.4160 0.9690; 0.0003 0.5004 0.2212; 0.1666 0.7529 0.2342; 0.0004 0.6684 0.4693; 0.0003 0.5004 0.7170; 0.1667 0.7530 0.7040; 0.0008 0.6666 0.9689; 0.1617 0.9145 0.9692; 0.3319 0.9991 0.1980; 0.4986 0.2488 0.2240; 0.3322 0.1509 0.4691; 0.4982 0.4144 0.4691; 0.3319 0.9991 0.7403; 0.4986 0.2488 0.7142; 0.3333 0.1694 0.9692; 0.5001 0.4162 0.9691; 0.3329 0.5004 0.2162; 0.4996 0.7508 0.2222; 0.3344 0.6661 0.4690; 0.4840 0.9235 0.4693; 0.3329 0.5005 0.7220; 0.4996 0.7507 0.7161; 0.3320 0.6681 0.9692; 0.5033 0.9155 0.9690; 0.6656 0.9994 0.2257; 0.8334 0.2496 0.2166; 0.6670 0.1670 0.4692; 0.8330 0.4173 0.4689; 0.6656 0.9994 0.7125; 0.8335 0.2496 0.7216; 0.6656 0.1659 0.9690; 0.8334 0.4165 0.9693; 0.6659 0.4997 0.2207; 0.8331 0.7498 0.2159; 0.6647 0.6675 0.4691; 0.8326 0.9154 0.4691; 0.6660 0.4996 0.7176; 0.8330 0.7498 0.7223; 0.6660 0.6663 0.9691; 0.8334 0.9181 0.9691", "O": "0.1848 0.9258 0.4690"}}, "run_times": ["one route's r²SCAN+rVV10 relaxations and elastic bands in our DFT code, with starts and steps from PET-MAD (96 atoms): 1,998 s on 8 vCPUs (Intel Xeon).", "a search for paths with PET-MAD, and its r²SCAN+rVV10 saddles in our DFT code, 2 runs (96 atoms): 2,940 to 6,216 s each on 16 vCPUs (Intel Xeon).", "r²SCAN+rVV10 single points in our DFT code, with a search for lower electronic states and Bader charges (96 atoms): 819 s on 8 vCPUs (Intel Xeon).", "the phases, bands and saddle relaxed again in r²SCAN, in our DFT code, with steps from PET-MAD (96 atoms): 970 s on 8 vCPUs (AMD EPYC).", "r²SCAN single points in our DFT code, with a search for lower electronic states (96 atoms): 273 s on 8 vCPUs (Intel Xeon).", "the phases, bands and saddle relaxed again in PBEsol, in our DFT code, with steps from PET-MAD (96 atoms): 402 s on 8 vCPUs (AMD EPYC).", "PBEsol single points in our DFT code, with a search for lower electronic states (96 atoms): 452 s on 8 vCPUs (Intel Xeon).", "the phases, bands and saddle relaxed again in LDA, in our DFT code, with steps from PET-MAD (96 atoms): 883 s on 8 vCPUs (AMD EPYC).", "LDA single points in our DFT code, with a search for lower electronic states (96 atoms): 318 s on 8 vCPUs (Intel Xeon).", "HSE06 single points in our DFT code, with a search for lower electronic states (96 atoms): 2,865 s on 16 vCPUs (Intel Xeon).", "r²SCAN+rVV10 single points in our DFT code, with a search for lower electronic states and Berry phases (96 atoms): 519 s on 8 vCPUs (Intel Xeon).", "r²SCAN single points in our DFT code, with a search for lower electronic states and Berry phases (96 atoms): 253 s on 8 vCPUs (AMD EPYC).", "PBEsol single points in our DFT code, with a search for lower electronic states and Berry phases (96 atoms): 169 s on 8 vCPUs (AMD EPYC).", "LDA single points in our DFT code, with a search for lower electronic states and Berry phases (96 atoms): 120 s on 8 vCPUs (AMD EPYC)."]}